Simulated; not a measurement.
{"formula": "SrTe", "space_group": "Fm-3m", "property": "vacancy", "of": {"defect": "Te vacancy", "charge": 0}, "method": {"name": "r²SCAN+rVV10 supercell, relaxed in a fixed cell", "program": "dft", "known_error": "In 25 pure metals the vacancy's energy was 0.3 eV from the measured one on average and up to 1.1 eV off, and five vacancies other than O's in compounds with a gap were 0.2 to 1.1 eV too low; no alloy or metallic compound was checked, and of magnetic compounds only two oxides, whose O vacancies were 0.3 and 0.9 eV too high."}, "notes": ["It is in a supercell of 64 atoms that repeats every 13.3 Å.", "In the compound the chemical potential of Te is at most its element's, and wherever it is lower, the vacancy costs less by as much.", "Only the neutral defect was calculated, though in a crystal with a gap a charged one may cost less.", "The values leave out spin–orbit coupling.", "The remaining notes are on the crystal's structure and ground state.", "The gap in r²SCAN+rVV10 is typically 20 to 30% too narrow, by our tests.", "With spin–orbit coupling a gap in r²SCAN+rVV10 is usually too narrow, so it needn't be nearer the real one than the gap without."], "caution": "Some of these results are doubtful; see the notes after them.", "structure": {"cell": {"a": 6.666}, "sites": [["Sr", "4a", 0, 0, 0], ["Te", "4b", 0.5, 0.5, 0.5]], "relaxed_in": "r²SCAN+rVV10", "starting_structure": "a calculated one from the Materials Project"}, "values": {"formation_energy_with_its_atom_put_in_its_element_eV": 4.71, "element_as": "trigonal Te (space group P3_121)", "change_of_net_moment_muB": 0.0}, "ground_state": {"method": "r²SCAN+rVV10", "program": "dft", "energy_above_hull_meV_per_atom": 0, "magnetic_order": "none"}, "notes_on_the_results": {"notes": ["With no atom moved, it would take 4.74 eV in a run without spin, and perhaps far less with spin.", "Relaxing moves the nearest atoms: 6 Sr by 0.05 Å inwards.", "The crystal's gap in r²SCAN+rVV10 is 2.08 eV, and the vacancy leaves 2.0 electrons in levels about 0.3 eV under the conduction band. In so small a cell, the vacancy's energy can lie 0.5 eV from a lone one's.", "A learned potential (PET-OMat) gave DFT its first guess, and found no other low minimum by pushing the atoms around this vacancy."]}, "run_times": {"this_property": ["The learned potential PET-OMat, relaxations of a supercell with a vacancy (63 atoms, 1 defect position): 34 s on 16 vCPUs (AMD EPYC).", "r²SCAN+rVV10 relaxation in a fixed cell, 2 runs (4 k-points, 4 steps): 18 s (63 atoms) and 22 s (64 atoms) on 16 vCPUs (AMD EPYC).", "r²SCAN+rVV10 single point, 4 runs (63 atoms): from 16 s (4 k-points) to 31 s (4 k-points, spin-polarised) on 16 vCPUs (AMD EPYC), summing to 1.7 min.", "r²SCAN+rVV10 single point, 2 runs (2 atoms): 4 s (256 k-points) and 4 s (128 k-points) on 4 vCPUs (AMD EPYC).", "Together these used 48 vCPU-minutes.", "Its runs, timed or not, include those on the perfect crystal, but not any shared ones behind its element's energy."]}}